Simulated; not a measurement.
{"formula": "TaNi7Pt4", "space_group": "P-1", "property": "orbital make-up of the electronic states", "method": {"name": "r²SCAN, with Löwdin's projections of the states", "program": "our DFT code", "known_error": "In our tests on 61 crystals, our DFT code and VASP agreed within 0.05 eV on a centre and 1 point on a share nine times in ten, but another choice of orbitals often changes a share by 10 to 60% of itself, and typically moves a centre by 0.1 eV, or by 0.3 for an early metal's d and 0.7 for a metal's p."}, "notes": ["Our DFT code projects the states on free atoms' orbitals, made orthogonal by Löwdin's method, and our own script averages over energy, so counts and shares are approximate.", "A shell's centre is the mean energy of the middle 80% of its filled states, over all its element's atoms, and its marks are the means around their 10% and 90% points. Its count includes its share of the bonds, so a formally empty shell has one too.", "Energies are from the Fermi level, and states are counted down to −12 eV, or −17 for Ta 5d. A shell may have gaps between its marks, so its centre is a mean and needn't be a level. Weight in a distant band can pull a mark far out, and the centre too.", "Densities of states are of both spins, and are converged to about 5%, except beside narrow peaks and in dips. Those at the Fermi level are averaged over about 0.1 eV, so beside a steep edge they take in its tail.", "The rest of the states lies in shells that aren't named, such as most elements' outer s, or in no orbital, as between the atoms. Most metals' empty p shells aren't projected on, so their neighbours' counts and shares take in part of that weight.", "These states are calculated without spin–orbit coupling, which would split Pt 5d and Ta 5d.", "The remaining notes are on the crystal's structure and ground state.", "r²SCAN can give a metal moments that are too large, or that the real one lacks, and can choose the wrong order."], "values": {"filled_shells": {"Ta 5d": {"electrons_per_atom": 4.0, "centre_eV": -3.77, "lower_mark_eV": -6.1, "upper_mark_eV": -1.2}, "Ni 3d": {"electrons_per_atom": 8.8, "centre_eV": -2.03, "lower_mark_eV": -4.2, "upper_mark_eV": -0.7}, "Pt 5d": {"electrons_per_atom": 9.0, "centre_eV": -3.92, "lower_mark_eV": -6.0, "upper_mark_eV": -1.1}}, "states_at_the_fermi_level_per_eV_per_atom": 0.84, "mean_states_per_eV_per_atom_in_ranges_from_the_fermi_level": {"−1.5 to 0 eV": 1.59, "−0.3 to 0 eV": 0.86, "0 to 0.3 eV": 0.91, "0 to 1.5 eV": 0.6}, "shares_at_the_fermi_level_percent": {"Ni 3d": 67, "Pt 5d": 18, "Ta 5d": 4, "the rest": 10}, "states_at_the_fermi_level_per_eV_per_atom_of_its_element": {"Ta 5d": 0.42, "Ni 3d": 0.98, "Pt 5d": 0.46}}, "structure": {"cell": {"a": 5.236, "b": 5.833, "c": 5.878, "alpha": 73.19, "beta": 78.44, "gamma": 63.99}, "sites": [["Ta", "1a", 0, 0, 0], ["Ni", "1d", 0.5, 0, 0], ["Ni", "2i", 0.0936, 0.1619, 0.3264], ["Ni", "2i", 0.2573, 0.4982, 0.0017], ["Ni", "2i", 0.3363, 0.6751, 0.3195], ["Pt", "2i", 0.1593, 0.3462, 0.6822], ["Pt", "2i", 0.4133, 0.8226, 0.6692]], "relaxed_in": "r²SCAN", "starting_structure": "a calculated one from the Alexandria database"}, "ground_state": {"method": "r²SCAN", "program": "our DFT code", "energy_above_hull_meV_per_atom": 76, "magnetic_order": "ferromagnetic"}, "notes_on_the_results": {"notes": ["Within 1.5 eV of the Fermi level the density of states, per eV and atom and averaged over about 0.1 eV, is highest (2.22) at the lower end of that range. Within 1.5 eV of the Fermi level it is lowest (0.40) at +1.00 eV."]}, "run_times": {"this_property": ["Our DFT code, r²SCAN single point with density of states (12 atoms, 392 k-points, 2,184-point k-mesh for the density of states, spin-polarised): 14 min on 16 vCPUs (Intel Xeon)."]}}